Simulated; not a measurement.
{"title": "Selective deposition: binding and first reactions of SiPh(OMe)₃ [trimethoxy(phenyl)silane] on bare Cu(111)", "notation": "A star marks what is bound to the surface. Ph is phenyl and OMe is methoxo.", "series": [{"series": "Selective deposition: SiPh(OMe)₃ [trimethoxy(phenyl)silane] on each surface", "what_changes": "the surface"}, {"series": "Selective deposition: each inhibitor on bare Cu(111)", "what_changes": "the inhibitor"}], "method": {"slab": "The slab was cut from the bulk crystal, with 4 atomic layers. The lowest 2 are held at the bulk's places. Its pattern was then repeated in a wider cell. For this record DFT relaxed all but the 54 held atoms of the slab's 108 (Cu₁₀₈), in a periodic cell of 13.08 by 13.08 Å at 120° (1.48 nm²) that is 30 Å high.", "dft": "Plane-wave PAW DFT, with a cutoff of 540 eV (around which the plane waves fade out), a 3×3 mesh of k-points shifted from Γ by 0.5 and 0.5 of a step, Gaussian smearing of 0.2 eV and a dipole correction. Each gas is one molecule in a box, at the same cutoff. Structures were converged on r²SCAN+rVV10's own forces, to 0.03 eV/Å unless a doubt says otherwise, by our optimiser, in which a learned potential only chooses the next point. Each energy is then a single point with a search for lower electronic states, magnetic ones included. The values in optB88-vdW, rev-vdW-DF2 and RPBE are such single points on r²SCAN+rVV10's structures, and not those methods' own minima or saddles. RPBE has no dispersion term, so can put a state that dispersion binds, as it does a large adsorbed molecule, far too high.", "search_for_poses": "Poses of the whole molecule were proposed by the learned potential PET-MAD-S 1.6.0 and another learned potential, from 240 starts and by brief heating. DFT relaxed 6 of the lowest. The bound state is the lowest that stayed whole, of those and of the reactions' own starts, and a lower one may exist.", "search_for_reactions": "The sorts of reaction were chosen by rule, from the molecule's groups and the face's sites. Each was searched with the potential PET-MAD (PET-MAD-S 1.6, learned from r²SCAN without spin), with D3(BJ) added, from many docked starts at a few sites of each kind and from the lowest poses, by climbing from half-made bonds and by driving them. DFT followed the likeliest paths of the likeliest sorts, going by their tops and by how firmly their products are held. A product is its own path's, and a lower one may lie at another site. A saddle has a negative curvature in DFT, and was followed down on both sides. No barrier was searched for between the gas, the bound state and a path's own start. A lower path, or another reaction altogether, may exist.", "warnings": "The optimiser's points go through the program's interface for dynamics, which can warn of a trajectory's energy whenever the search jumps to an unrelated structure. A real change of electronic state at a given structure shows against its single point, and is then listed as a doubt.", "states": "All of these are r²SCAN+rVV10's, unless a key names another method. An atom's number is its place in the cell, and a bonded neighbour is any atom within about 1.3 times the sum of the covalent radii, which at a saddle can be a mere contact. Energies count from the surface before the step, with any arriving gas far away. An imaginary wavenumber is from DFT's curvature along a direction that the optimiser's model gave, so its size is a lower limit. Where a molecule has no bound empty level, its LUMO is a state of its box. A d band's centre is taken from 10 eV below the Fermi level to 5 eV above. The dipole is the whole cell's, and is positive where its positive end is on top. Lists of vibrations hold the other atoms still, and so can give a smaller imaginary one. Positions are those of the molecule and the atoms that hold it, with the vacuum along +z."}, "known_errors": ["This method's transition states missed our check against measurements: r²SCAN+rVV10 put 18 of 19, mostly of small molecules on silicon and metals, lower against the gas than experiments do, and was off by 0.38 eV on average (76% of their mean size, or 3.7 decades in a rate at 250 °C), and rev-vdW-DF2 by 0.30 eV (59%). A second check judged r²SCAN+rVV10's mean errors by pass marks that we fixed beforehand. Its measurements are mostly of small molecules, and its desorptions mostly of weakly bound ones, near 200 K. The 55 free-energy barriers to desorption from metals were 22% off, mostly too high, which passes, but is no better than guessing one value for all (rev-vdW-DF2 was 30% off, mostly too low, and misses). Without Au and Ag r²SCAN+rVV10's error is 32%, which would miss. The 31 on bare oxides and graphite were 18% off, which passes (rev-vdW-DF2 was 29% off, and misses). The 20 prefactors of desorption were 1.5 decades off, mostly too high, which only just passes, but is no better than guessing one value for all. The 16 free-energy barriers to a first reaction on metals were 26% off, mostly too low, which misses (rev-vdW-DF2 was 26% off, mostly too low, and misses). The 14 free-energy barriers to a layer's decomposition on metals were 51% off, mostly too high, which misses, and is no better than guessing one value for all (rev-vdW-DF2 was 50% off, and misses). The worst was four times too high, in a perfect layer that left its fragments no free site, and 3 more layers gave no value. The 10 chances that a precursor reacts at a collision were 4.2 decades off, too high in 8, which misses, and is no better than guessing one value for all (rev-vdW-DF2 was 4.0 decades off, too high in 8, and misses). About half of those references are our estimates from the dose that saturates a face, whereas the calculation is for its best site. The 12 chances that H₂ or CH₄ reacts at a collision with a metal were 1.6 decades off, too high in 12, which passes (rev-vdW-DF2 was 1.0 decades off, too high in 10, and passes). The 43 full layers' densities were 27% off, which misses. On metals the outcome was right for 42 of 43 molecules that react on heating, and 18 of 27 that leave whole, which misses. Another 5 of its slowest cases hadn't ended. No rate was checked for a precursor of Mo, Ru or Hf, on a native oxide, or for any precursor on a layer.", "In r²SCAN+rVV10, 39 bound states moved by 0.02 eV on average (1% of the binding), and by 0.2 eV at most. The tops of 34 fastest reactions moved by 0.11 eV (11% of the barrier): four were lower by 0.1 to 0.5 eV, and three were higher, the worst by 0.8 and 1.2 eV. Once a slower reaction's top fell by 0.5 eV, which made it the fastest. Both searches share their potentials and their rules for sites, so they can miss the same path.", "Outside the rates, energies are electronic ones, extrapolated to no smearing, with no zero-point, thermal or entropy terms and no spin–orbit coupling. They hold for this slab and coverage, and the slab's size wasn't varied for this case.", "The face is one ideal slab, without steps, defects or impurities other than any that its description names, and it carries one such molecule in each cell.", "These are calculated steps on ideal slabs, and no forecast of whether or where a film grows, even where the methods agree. A rule that we built on such steps called 22 of 50 published cases of selective deposition rightly (44%), where always saying “no selectivity” gets 25."], "binding": {"value": {"quantity": "adsorption energy, which is negative where it binds. With its sign turned it's the barrier to desorption, if none lies in the way of adsorption", "eV": {"r²SCAN+rVV10": -1.53, "optB88-vdW": -0.89, "rev-vdW-DF2": -0.85, "RPBE": 1.74}, "agreement": "The slab's 3 methods with dispersion agree on the sign, and span 0.68 eV, or 44% of r²SCAN+rVV10's value. RPBE, without dispersion, has the opposite sign to r²SCAN+rVV10."}, "relaxed_poses_above_the_lowest_in_r²SCAN+rVV10_eV": "0.00, 0.06, 0.12, 0.13, 0.27, 0.43. These are the relaxations' own energies, before any search for a lower magnetic state.", "held_by": "3 bonds between its C and the face's Cu", "shortest_distances_Å": {"its C to the face's Cu": 2.2}, "states": {"the surface alone": {"bonded_neighbours_Å": {"Cu82": "9 Cu at 2.50 to 2.52", "Cu99": "9 Cu at 2.50 to 2.52"}, "bader_charges_e": {"Cu82": -0.03, "Cu99": -0.03}, "work_function_eV": 4.94, "d_band_centres_from_the_fermi_level_eV": {"Cu82": -2.64, "Cu99": -2.64}, "dipole_e_Å": 0.01}, "the free molecule": {"bonded_neighbours_Å": {"Si109": "O127 1.63, O132 1.63, O122 1.64, C115 1.85", "C111": "H117 1.08, C110 1.39, C112 1.39", "C115": "C110 1.40, C114 1.40, Si109 1.85"}, "bader_charges_e": {"Si109": 3.23, "C111": -0.01, "C115": -0.73}, "homo_lumo_gap_eV": {"r²SCAN+rVV10": 5.14}}, "the bound molecule": {"bonded_neighbours_Å": {"Cu82": "C115 2.20, 9 Cu at 2.52 to 2.62", "Cu99": "C111 2.25, 9 Cu at 2.49 to 2.70", "Si109": "O132 1.63, O122 1.63, O127 1.64, C115 1.84", "C111": "H117 1.08, C110 1.41, C112 1.41, Cu99 2.25", "C115": "C110 1.43, C114 1.43, Si109 1.84, Cu82 2.20"}, "bader_charges_e": {"Cu82": 0.09, "Cu99": 0.1, "Si109": 3.23, "C111": -0.09, "C115": -0.82, "sum over the atoms from the gas": -0.25}, "work_function_eV": 3.46, "dipole_e_Å": 1.22}}, "vibrations": {"method": "r²SCAN+rVV10, harmonic, with imaginary wavenumbers written as negative", "moving_atoms": "C9H14O3Si", "zero_point_energy_less_the_reactants_eV": -0.05, "wavenumbers_per_cm": [3159, 3156, 3135, 3117, 3113, 3111, 3104, 3101, 3084, 3072, 3055, 3003, 2991, 2990, 1504, 1498, 1496, 1491, 1490, 1485, 1481, 1478, 1471, 1463, 1462, 1456, 1401, 1336, 1280, 1205, 1199, 1194, 1179, 1174, 1171, 1161, 1154, 1102, 1093, 1080, 1062, 1043, 1010, 961, 930, 900, 859, 827, 811, 796, 736, 727, 658, 633, 598, 498, 445, 414, 387, 321, 281, 273, 248, 220, 195, 193, 174, 150, 134, 124, 110, 108, 92, 88, 81, 70, 67, 57, 48, 40, 32]}, "positions_Å": "Cu82 -1.44 5.01 12.22; Cu99 -3.73 6.28 12.20; Cu100 -1.40 7.62 12.20; Si109 -0.70 3.79 15.03; C110 -3.02 5.29 14.39; C111 -3.74 6.50 14.44; C112 -3.05 7.73 14.47; C113 -1.64 7.75 14.44; C114 -0.92 6.54 14.40; C115 -1.59 5.27 14.40; H116 -3.57 4.36 14.50; H117 -4.81 6.49 14.59; H118 -3.60 8.66 14.63; H119 -1.11 8.68 14.61; H120 0.16 6.56 14.53; C121 -1.73 3.99 17.49; O122 -0.59 3.80 16.67; H123 -2.53 3.29 17.24; H124 -1.43 3.82 18.53; H125 -2.12 5.01 17.40; C126 -1.47 1.20 15.21; O127 -1.56 2.48 14.56; H128 -2.36 0.63 14.94; H129 -1.40 1.32 16.29; H130 -0.59 0.66 14.84; C131 2.01 3.40 15.23; O132 0.84 3.82 14.50; H133 2.84 4.02 14.88; H134 1.85 3.53 16.30; H135 2.23 2.36 14.99"}, "reactions": [{"sort": "scission of one of its C–H bonds", "equation": "SiPh(OMe)₃ → C₉H₁₃O₃Si* + H*, by C–H scission", "reacting_bonds": {"where_the_path's_search_began": "at a C bonded to three H and one O, with the molecule's H brought to a Cu atom bonded to nine Cu, and its C to a Cu atom bonded to nine Cu", "bonds_to_break": ["C126–H128"], "pairs_that_the_search_drew_together": ["H128–Cu86", "C126–Cu83"]}, "outcome": "One saddle was found on the path.", "values": [{"quantity": "barrier, from the bound molecule to the highest saddle", "eV": {"r²SCAN+rVV10": 1.57, "optB88-vdW": 1.33, "rev-vdW-DF2": 1.4, "RPBE": 1.1}, "agreement": "The slab's 3 methods with dispersion span 0.24 eV, or 15% of r²SCAN+rVV10's value."}, {"quantity": "energy of the highest saddle, from the reactants apart", "eV": {"r²SCAN+rVV10": 0.04, "optB88-vdW": 0.44, "rev-vdW-DF2": 0.56, "RPBE": 2.84}, "agreement": "The slab's 3 methods with dispersion agree on the sign, and span 0.52 eV, about a value near zero. RPBE, without dispersion, has the same sign as r²SCAN+rVV10."}, {"quantity": "reaction energy with all the products on the surface, from the reactants apart", "eV": {"r²SCAN+rVV10": -0.81, "optB88-vdW": -0.25, "rev-vdW-DF2": -0.14, "RPBE": 2.22}, "agreement": "The slab's 3 methods with dispersion agree on the sign, and span 0.67 eV, or 83% of r²SCAN+rVV10's value. RPBE, without dispersion, has the opposite sign to r²SCAN+rVV10."}], "states": [{"state": "the path's start", "is": "a minimum", "energy_eV": -1.47, "lengths_Å": {"C126–H128": 1.09, "H128–Cu86": 2.85, "C126–Cu83": 3.3}, "bonded_neighbours_Å": {"Cu83": "9 Cu at 2.52 to 2.56", "Cu86": "9 Cu at 2.48 to 2.53", "C126": "H128 1.09, H129 1.09, H130 1.09, O127 1.44", "H128": "C126 1.09"}, "bader_charges_e": {"Cu83": 0.07, "Cu86": -0.03, "C126": 0.5, "H128": 0.03, "sum over the atoms from the gas": -0.04}, "work_function_eV": 3.6, "dipole_e_Å": 1.11}, {"state": "the saddle", "is": "a saddle", "energy_eV": 0.04, "lengths_Å": {"C126–H128": 1.68, "H128–Cu86": 1.59, "C126–Cu83": 2.94}, "imaginary_wavenumber_per_cm": 1049, "bonded_neighbours_Å": {"Cu83": "9 Cu at 2.46 to 2.61", "Cu86": "H128 1.59, C126 2.16, 9 Cu at 2.52 to 2.62", "C126": "H129 1.09, H130 1.09, O127 1.43, Cu86 2.16", "H128": "Cu86 1.59"}, "bader_charges_e": {"Cu83": 0.1, "Cu86": 0.15, "C126": 0.33, "H128": -0.1, "sum over the atoms from the gas": -0.29}, "work_function_eV": 3.67, "dipole_e_Å": 1.05}, {"state": "the path's end", "is": "a minimum", "energy_eV": -0.81, "lengths_Å": {"C126–H128": 2.92, "H128–Cu86": 1.77, "C126–Cu83": 2.68}, "bonded_neighbours_Å": {"Cu83": "O127 2.17, 9 Cu at 2.47 to 2.60", "Cu86": "H128 1.77, C126 2.26, 9 Cu at 2.44 to 2.61", "C126": "H129 1.09, H130 1.10, O127 1.47, Cu84 2.09, Cu86 2.26", "H128": "Cu90 1.70, Cu103 1.71, Cu86 1.77"}, "bader_charges_e": {"Cu83": 0.15, "Cu86": 0.21, "C126": 0.12, "H128": -0.31, "sum over the atoms from the gas": -0.68}, "work_function_eV": 3.75, "dipole_e_Å": 0.98, "other_bonds_since_the_reactants": "Cu83–O127, Cu84–C126, Cu86–C126, Cu90–H128 and Cu103–H128 formed"}], "vibrations_at_its_top": {"method": "r²SCAN+rVV10, harmonic, with imaginary wavenumbers written as negative", "moving_atoms": "C9H14CuO3Si", "zero_point_energy_less_the_reactants_eV": -0.2, "wavenumbers_per_cm": [3172, 3163, 3153, 3136, 3131, 3114, 3110, 3098, 3078, 3064, 3012, 3000, 2998, 1607, 1584, 1514, 1505, 1498, 1495, 1486, 1479, 1478, 1465, 1449, 1437, 1357, 1319, 1207, 1203, 1200, 1195, 1182, 1179, 1174, 1141, 1138, 1106, 1090, 1084, 1043, 1009, 1004, 981, 973, 933, 866, 822, 786, 751, 742, 721, 711, 656, 626, 554, 480, 465, 425, 387, 379, 328, 279, 272, 249, 211, 196, 168, 158, 157, 141, 133, 124, 109, 89, 85, 81, 74, 64, 61, 46, 40, 30, 26, -1051]}, "positions_Å": {"the saddle": "Cu83 -1.49 2.52 12.13; Cu86 0.76 1.27 12.27; Si109 -1.64 3.40 15.19; C110 -4.16 2.10 15.08; C111 -5.56 2.05 15.11; C112 -6.29 3.24 15.16; C113 -5.63 4.47 15.18; C114 -4.24 4.51 15.15; C115 -3.48 3.33 15.10; H116 -3.60 1.17 15.03; H117 -6.07 1.10 15.08; H118 -7.37 3.20 15.18; H119 -6.20 5.39 15.21; H120 -3.74 5.47 15.14; C121 -1.38 2.28 17.61; O122 -1.05 3.33 16.70; H123 -2.45 2.31 17.85; H124 -1.15 1.30 17.19; H125 -0.80 2.43 18.51; C126 0.19 1.53 14.33; O127 -1.12 2.10 14.31; H128 -0.03 0.28 13.23; H129 0.24 0.73 15.08; H130 0.97 2.27 14.52; C131 -0.41 5.87 15.24; O132 -1.09 4.80 14.56; H133 -0.94 6.80 15.05; H134 -0.37 5.67 16.31; H135 0.61 5.95 14.84", "the path's end": "Cu83 -1.52 2.52 12.16; Cu84 0.77 3.72 12.21; Cu86 0.75 1.27 12.26; Cu90 0.73 -1.25 12.17; Cu103 -1.46 -0.04 12.15; Si109 -1.76 3.75 15.17; C110 -4.03 2.05 15.10; C111 -5.40 1.79 15.12; C112 -6.31 2.84 15.17; C113 -5.86 4.16 15.19; C114 -4.49 4.42 15.16; C115 -3.56 3.37 15.11; H116 -3.33 1.22 15.05; H117 -5.75 0.76 15.09; H118 -7.38 2.63 15.18; H119 -6.57 4.98 15.22; H120 -4.15 5.45 15.16; C121 -1.18 2.67 17.54; O122 -1.13 3.80 16.67; H123 -2.21 2.44 17.82; H124 -0.73 1.79 17.07; H125 -0.61 2.92 18.44; C126 0.43 2.69 13.99; O127 -1.01 2.59 14.27; H128 -0.04 -0.06 13.11; H129 0.91 1.82 14.46; H130 0.85 3.57 14.49; C131 -0.87 6.35 15.18; O132 -1.44 5.22 14.52; H133 -1.40 7.25 14.84; H134 -0.96 6.25 16.26; H135 0.18 6.44 14.90"}}, {"sort": "scission of its Si–OMe bond", "equation": "SiPh(OMe)₃ → SiPh(OMe)₂* + OMe*", "reacting_bonds": {"where_the_path's_search_began": "over one Cu atom", "bonds_to_break": ["Si109–O127"], "pairs_that_the_search_drew_together": ["Si109–Cu82", "O127–Cu82"]}, "outcome": "One saddle was found on the path.", "values": [{"quantity": "barrier, from the bound molecule to the highest saddle", "eV": {"r²SCAN+rVV10": 1.14, "optB88-vdW": 1.07, "rev-vdW-DF2": 1.09, "RPBE": 1.28}, "agreement": "The slab's 3 methods with dispersion span 0.07 eV, or 6% of r²SCAN+rVV10's value."}, {"quantity": "energy of the highest saddle, from the reactants apart", "eV": {"r²SCAN+rVV10": -0.39, "optB88-vdW": 0.18, "rev-vdW-DF2": 0.24, "RPBE": 3.02}, "agreement": "The slab's 3 methods with dispersion disagree on the sign, and span 0.63 eV, or 162% of r²SCAN+rVV10's value. RPBE, without dispersion, has the opposite sign to r²SCAN+rVV10."}, {"quantity": "reaction energy with all the products on the surface, from the reactants apart", "eV": {"r²SCAN+rVV10": -0.8, "optB88-vdW": -0.19, "rev-vdW-DF2": -0.11, "RPBE": 2.48}, "agreement": "The slab's 3 methods with dispersion agree on the sign, and span 0.69 eV, or 86% of r²SCAN+rVV10's value. RPBE, without dispersion, has the opposite sign to r²SCAN+rVV10."}], "states": [{"state": "the saddle", "is": "a saddle", "energy_eV": -0.39, "lengths_Å": {"Si109–O127": 2.32, "Si109–Cu82": 2.31, "O127–Cu82": 2.7}, "imaginary_wavenumber_per_cm": 109, "bonded_neighbours_Å": {"Cu82": "Si109 2.31, 9 Cu at 2.43 to 2.68", "Si109": "O122 1.65, O132 1.74, C115 1.91, Cu82 2.31, Cu83 2.69", "O127": "C126 1.43, Cu84 2.06, Cu104 2.08"}, "bader_charges_e": {"Cu82": -0.16, "Si109": 2.46, "O127": -1.17, "sum over the atoms from the gas": -0.57}, "work_function_eV": 4.05, "dipole_e_Å": 0.73, "other_bonds_since_the_reactants": "Cu83–Si109, Cu84–O127, Cu94–O132 and Cu104–O127 formed"}, {"state": "the path's end", "is": "a minimum", "energy_eV": -0.8, "lengths_Å": {"Si109–O127": 3.78, "Si109–Cu82": 2.35, "O127–Cu82": 3.35}, "bonded_neighbours_Å": {"Cu82": "Si109 2.35, 9 Cu at 2.49 to 2.60", "Si109": "O122 1.65, O132 1.67, C115 1.89, Cu82 2.35, Cu83 2.61, Cu94 2.67", "O127": "C126 1.43, Cu85 1.99, Cu104 2.01, Cu84 2.06"}, "bader_charges_e": {"Cu82": -0.14, "Si109": 2.36, "O127": -1.16, "sum over the atoms from the gas": -0.64}, "work_function_eV": 4.0, "dipole_e_Å": 0.78, "other_bonds_since_the_reactants": "Cu83–Si109, Cu84–O127, Cu85–O127, Cu94–Si109 and Cu104–O127 formed"}]}], "rates": {"about": "Rates are by transition-state theory, from each named method's energies on r²SCAN+rVV10's structures, with a value for each temperature. The spread is the range of the methods' logarithms. rev-vdW-DF2 and optB88-vdW are close kin, so their agreement shows little. Gases are ideal, with their translation, rigid rotation, symmetry number and spin. Calculated vibrations are r²SCAN+rVV10's harmonic ones, of the whole molecule and of the surface's light atoms that it engages. A small imaginary one counts as real, and any under 50 cm⁻¹ is raised to that. Every site is taken to cover 0.2 nm², to match the calculated one, to ignore its neighbours and to trap each molecule that strikes it while it's empty. Desorption follows from that by detailed balance. “At once” marks a constant over kT/h, about 10¹³ s⁻¹, where this theory fails and no spread is given. A reaction's rate is how fast an unreacted site is converted for good, if that were its only reaction. A product can fall back until its by-product leaves, or until a further step uses it up, which is assumed to take a second. Only the time that a site spends unreacted is counted, so a rate can exceed that step's. An H atom that splits off an arriving molecule on a metal is assumed not to return. The rate includes the wait for a molecule, so it can't exceed the collisions, and methods that all reach that limit may still differ on the barrier. Tunnelling, other conformers and a weakly bound molecule's free gliding are left out, so the spread isn't the whole error. These are single steps on an ideal face, and not rates of growth.", "celsius": [150, 250, 350, 450], "gas_pressure_Pa": 10, "log10_collisions_with_a_site_per_second": [4.3, 4.2, 4.2, 4.1], "the_whole_molecule": {"vibrations": "calculated", "entropy_of_adsorption_J_per_mol_K_at_250_C_and_1_bar": -217, "desorption": {"log10_prefactor_per_second_at_250_C": 19.3, "arrhenius_activation_energy_eV_at_250_C": {"r²SCAN+rVV10": 1.49, "rev-vdW-DF2": 0.81, "optB88-vdW": 0.85}, "log10_rate_constant_per_second": {"r²SCAN+rVV10": [1.6, 5.0, 7.3, 8.9], "rev-vdW-DF2": [9.7, 11.5, 12.8, "at once"], "optB88-vdW": [9.2, 11.2, 12.4, "at once"], "spread": [8.1, 6.5, 5.5, null]}}, "log10_share_of_sites_taken_if_it_did_not_react": {"r²SCAN+rVV10": [0.0, -0.8, -3.1, -4.8], "rev-vdW-DF2": [-5.4, -7.3, -8.6, -9.5], "optB88-vdW": [-4.9, -6.9, -8.3, -9.2], "spread": [5.4, 6.5, 5.5, 4.7]}}, "reactions": [{"equation": "SiPh(OMe)₃ → C₉H₁₃O₃Si* + H*, by C–H scission", "note": "By r²SCAN+rVV10 at 150 °C its H could return within a second, so its rate holds only if that H is carried off.", "vibrations": "calculated", "over_its_transition_state_from_the_bound_molecule": {"log10_prefactor_per_second_at_250_C": 13.0, "arrhenius_activation_energy_eV_at_250_C": {"r²SCAN+rVV10": 1.45, "rev-vdW-DF2": 1.28, "optB88-vdW": 1.21}, "log10_rate_constant_per_second": {"r²SCAN+rVV10": [-4.2, -0.9, 1.4, 3.0], "rev-vdW-DF2": [-2.2, 0.7, 2.7, 4.1], "optB88-vdW": [-1.3, 1.4, 3.3, 4.7], "spread": [2.9, 2.3, 1.9, 1.7]}}, "log10_reverse_rate_constant_per_second": {"r²SCAN+rVV10": [3.2, 5.1, 6.4, 7.4], "rev-vdW-DF2": [5.1, 6.7, 7.8, 8.5], "optB88-vdW": [5.1, 6.7, 7.8, 8.5], "spread": [1.9, 1.6, 1.4, 1.1]}, "log10_chance_that_a_colliding_molecule_reacts_before_it_leaves": {"r²SCAN+rVV10": [-5.8, -5.9, -5.9, -5.9], "rev-vdW-DF2": [-11.9, -10.8, -10.1, -9.5], "optB88-vdW": [-10.5, -9.7, -9.1, -8.7], "spread": [6.1, 4.9, 4.2, 3.6]}, "log10_rate_per_site_per_second_if_it_were_the_only_reaction": {"r²SCAN+rVV10": [-4.2, -1.7, -1.7, -1.8], "rev-vdW-DF2": [-7.6, -6.6, -5.9, -5.3], "optB88-vdW": [-6.2, -5.5, -5.0, -4.5], "spread": [3.4, 4.9, 4.2, 3.5]}}, {"equation": "SiPh(OMe)₃ → SiPh(OMe)₂* + OMe*", "note": "By r²SCAN+rVV10 at 150 °C its product mostly falls back, so its rate rests on the assumed further step, and would be higher if that is quicker, as when its parts move apart on the metal or one of them desorbs.", "vibrations": "calculated", "over_its_transition_state_from_the_bound_molecule": {"log10_prefactor_per_second_at_250_C": 12.1, "log10_rate_constant_per_second": {"r²SCAN+rVV10": [-1.3, 1.2, 3.0, 4.2], "rev-vdW-DF2": [-0.7, 1.7, 3.4, 4.6], "optB88-vdW": [-0.4, 2.0, 3.6, 4.8], "spread": [0.9, 0.8, 0.6, 0.6]}}, "log10_rate_per_site_per_second_if_it_were_the_only_reaction": {"r²SCAN+rVV10": [-8.8, -8.0, -9.1, -9.9], "rev-vdW-DF2": [-14.3, -14.6, -14.7, -14.7], "optB88-vdW": [-13.3, -13.7, -14.0, -14.1], "spread": [5.5, 6.6, 5.6, 4.8]}}]}, "run_times": ["placing of the adsorbate's starts, by geometry alone: 8 s on 4 vCPUs (Intel Xeon).", "relaxations with a learned potential, and not DFT, 2 runs (135 atoms): 1 to 33 s each on one shared H100.", "anneals by molecular dynamics, and relaxations with a learned potential, and not DFT, 3 runs (135 atoms): 34 to 41 s each on one shared H100.", "search for poses with the learned potential PET-MAD-S 1.6.0 and D3 (135 atoms): 2,192 s on 16 vCPUs (Intel Xeon).", "r²SCAN+rVV10 relaxation, with the learned potential PET-MAD choosing the steps, 9 runs (108 to 135 atoms): 88 to 1,220 s each on 32 vCPUs (AMD EPYC, Intel Xeon).", "r²SCAN+rVV10 single point, with a search for lower electronic states, 10 runs (108 to 135 atoms): 611 to 3,191 s each on 32 vCPUs (AMD EPYC, Intel Xeon).", "r²SCAN+rVV10 relaxation of a molecule in the DFT code, with the learned potential PET-MAD choosing the steps (27 atoms): 62 s on 16 vCPUs (AMD EPYC).", "r²SCAN+rVV10 single point of a molecule in the DFT code, with a search for lower electronic states (27 atoms): 47 s on 16 vCPUs (AMD EPYC).", "search for the step's paths with the learned potential PET-MAD and D3(BJ), 2 runs (135 atoms): 2,990 to 3,619 s each on 32 vCPUs (AMD EPYC).", "r²SCAN+rVV10 search for saddles and their ends in the DFT code, with the learned potential PET-MAD choosing the steps, 2 runs (135 atoms): 4,685 to 5,778 s each on 32 vCPUs (AMD EPYC, Intel Xeon).", "rev-vdW-DF2 single point of a molecule in the DFT code, with a search for lower electronic states (27 atoms): 28 s on 16 vCPUs (AMD EPYC).", "optB88-vdW single point of a molecule in the DFT code, with a search for lower electronic states (27 atoms): 27 s on 16 vCPUs (AMD EPYC).", "RPBE single point of a molecule in the DFT code, with a search for lower electronic states (27 atoms): 16 s on 16 vCPUs (AMD EPYC).", "rev-vdW-DF2 single point, with a search for lower electronic states, 2 runs (108 to 135 atoms): 302 to 953 s each on 32 vCPUs (AMD EPYC, Intel Xeon).", "optB88-vdW single point, with a search for lower electronic states, 2 runs (108 to 135 atoms): 479 to 625 s each on 32 vCPUs (AMD EPYC, Intel Xeon).", "RPBE single point, with a search for lower electronic states, 2 runs (108 to 135 atoms): 303 to 1,046 s each on 32 vCPUs (AMD EPYC, Intel Xeon).", "rev-vdW-DF2 single points on 3 structures in the DFT code, with a search for lower electronic states, 2 runs (135 atoms): 2,319 to 3,857 s each on 32 vCPUs (AMD EPYC, Intel Xeon).", "optB88-vdW single points on 3 structures in the DFT code, with a search for lower electronic states, 2 runs (135 atoms): 1,633 to 1,852 s each on 32 vCPUs (AMD EPYC).", "RPBE single points on 3 structures in the DFT code, with a search for lower electronic states, 2 runs (135 atoms): 1,639 to 4,094 s each on 32 vCPUs (Intel Xeon).", "r²SCAN+rVV10 force constants by finite differences in the DFT code, 31 runs (108 to 135 atoms): 791 to 6,886 s each on 32 vCPUs (AMD EPYC, Intel Xeon).", "r²SCAN+rVV10 force constants by finite differences in the DFT code (27 atoms): 1,821 s on 16 vCPUs (Intel Xeon)."]}